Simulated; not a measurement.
{"formula": "DyFe4Al8", "space_group": "I4/mmm", "property": "surface energy and work function", "of": {"face": "(1 0 0)", "terminations": ["DyAl4, with Al at 1.38 Å beneath it as cut", "Al, with Al at 0.55 Å and 4 Fe at 0.80 Å beneath it as cut"]}, "method": {"name": "r²SCAN on a slab", "program": "our DFT code", "known_error": "In our r²SCAN tests on four faces of Fe and Ni, work functions were 0.25 to 1.0 eV too low, and Fe's mean surface energy matched measurement; other magnets' are untested."}, "notes": ["The slab was started in the crystal's magnetic order, and no other was tried at the face.", "The surface stress is rough: in our test on one face of a metal, it went from 0.8 to 1.9 N/m with the mesh and the thickness.", "The moments are sizes, for each element's outermost atoms, however deep those lie. Each is within a sphere whose radius is about 0.4 of its atom's shortest bond, so a change in that bond at the face changes the value by that alone.", "The cut breaks 25.3 Al–Al (2.74 to 3.17 Å), 18.4 Fe–Al (2.52 to 2.63 Å), 9.2 Dy–Fe (3.32 Å) and 6.9 Dy–Al (2.97 to 3.16 Å) bonds per nm², for the two new faces together.", "The slab's two sides differ, so its energy and stress are their means, and any pair of numbers is in the order of the terminations.", "The slab is bare and stoichiometric. A learned potential (PET-OMat) chose its cut and starting positions, from which r²SCAN relaxed it, with its middle held. A reconstruction may have been missed, and no other thickness was tried.", "The remaining notes are on the crystal's structure and ground state.", "Dy is calculated as trivalent, with its 4f electrons held in the core, so their moment and levels are left out. Its PAW file is pslibrary's, regenerated with an added f projector that was set by agreement with VASP.", "r²SCAN can give a metal moments that are too large, or that the real one lacks, and can choose the wrong order."], "values": {"mean_surface_energy_J_per_m2": 1.65, "work_function_eV": [4.24, 4.36], "mean_tensile_surface_stress_averaged_over_directions_N_per_m": 1.3, "outer_atoms_move_out_from_slab_middle_A": [{"Dy": 0.01, "Al": {"least": -0.06, "greatest": 0.05}}, {"Al": 0.02}], "moment_within_spheres_of_topmost_atoms_μB": [{"Fe": 2.05}, {"Fe": 2.35}], "their_moment_within_spheres_in_the_crystal_μB": [{"Fe": 2.0}, {"Fe": 2.0}]}, "structure": {"cell": {"a": 8.713, "c": 4.992}, "sites": [["Dy", "2a", 0, 0, 0], ["Fe", "8f", 0.25, 0.25, 0.25], ["Al", "8i", 0.3415, 0, 0], ["Al", "8j", 0.278, 0.5, 0]], "relaxed_in": "r²SCAN", "starting_structure": "a calculated one from the Materials Project", "slab": {"atoms": 39, "thickness_A": 13.1, "surface_cell": {"a": 4.99, "b": 8.71, "gamma": 90.0}}}, "ground_state": {"method": "r²SCAN", "program": "our DFT code", "energy_above_hull_meV_per_atom": 0, "magnetic_order_without_4f_moments": "ferromagnetic"}, "run_times": {"this_property": ["The learned potential PET-OMat, first guess at the structure, which DFT may not use (13 atoms): 12 s on 4 vCPUs (AMD EPYC).", "The learned potential PET-OMat, screening and relaxations of candidate slabs, 3 runs (at most 96 atoms): from 61 s (1 face) to 3.0 min (12 faces) on 16 vCPUs (AMD EPYC), summing to 5.2 min.", "Our DFT code, r²SCAN relaxation in a fixed cell, 6 runs (spin-polarised, cell with vacuum): from 66 s (26 atoms, 64 k-points, 4 steps) to 3.3 min (39 atoms, 36 k-points, 6 steps) on 16 vCPUs (AMD EPYC), summing to 11 min.", "Our DFT code, r²SCAN single point, 10 runs (spin-polarised): from 24 s (13 atoms, 11×11×11 k-mesh) to 3.8 min (39 atoms, 81 k-points, cell with vacuum) on 16 vCPUs (AMD EPYC), summing to 17 min.", "Together these used 8.8 vCPU-hours.", "These runs were for 6 cuts of its faces together."]}}